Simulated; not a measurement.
{"formula": "Ti3InC", "space_group": "Pm-3m", "property": "surface energy and work function", "of": {"face": "(1 1 0)", "terminations": ["TiInC, with 2 Ti at 1.50 Å beneath it as cut", "2 Ti, with TiInC at 1.50 Å beneath it as cut"]}, "method": {"name": "r²SCAN on a slab", "program": "dft", "known_error": "In our r²SCAN tests, work functions were 0.2 eV too low on average and up to 0.7 (37 faces of 16 crystals), and five elements' mean surface energies within 21% of measurement; compounds' are untested."}, "notes": ["The surface stress is rough: in our test on one face of a metal, it went from 0.8 to 1.9 N/m with the mesh and the thickness.", "The cut breaks 23.7 Ti–In (2.99 Å), 23.7 Ti–Ti (2.99 Å) and 7.9 Ti–C (2.12 Å) bonds per nm², for the two new faces together.", "The slab's two sides differ, so its energy and stress are their means, and any pair of numbers is in the order of the terminations.", "The slab is bare and stoichiometric. A learned potential (PET-OMat) chose its cut and starting positions, from which r²SCAN relaxed it, with its middle held. A reconstruction may have been missed, and no other thickness was tried."], "structure": {"cell": {"a": 4.232}, "sites": [["Ti", "3c", 0, 0.5, 0.5], ["In", "1a", 0, 0, 0], ["C", "1b", 0.5, 0.5, 0.5]], "relaxed_in": "r²SCAN", "starting_structure": "a calculated one from the Materials Project", "slab": {"atoms": 25, "thickness_A": 15.0, "surface_cell": {"a": 4.23, "b": 5.98, "gamma": 90.0}}}, "values": {"mean_surface_energy_J_per_m2": 2.57, "work_function_eV": [3.75, 3.28], "mean_tensile_surface_stress_averaged_over_directions_N_per_m": 1.9, "outer_atoms_move_out_from_slab_middle_A": [{"In": -0.06, "Ti": 0.14, "C": -0.07}, {"Ti": -0.07}]}, "ground_state": {"method": "r²SCAN", "program": "dft", "energy_above_hull_meV_per_atom": 0, "magnetic_order": "none"}, "notes_on_the_results": {"notes": ["Another cut of this face gives 2.49 J/m²."]}, "run_times": {"this_property": ["The learned potential PET-OMat, first guess at the structure, which DFT may not use (5 atoms): 12 s on 4 vCPUs (AMD EPYC).", "The learned potential PET-OMat, screening and relaxations of candidate slabs, 3 runs (at most 112 atoms): from 28 s (1 face) to 75 s (7 faces) on 16 vCPUs, summing to 2.3 min.", "r²SCAN relaxation in a fixed cell, 5 runs (cell with vacuum): from 18 s (20 atoms, 81 k-points, 5 steps) to 2.1 min (60 atoms, 28 k-points, 6 steps) on 16 vCPUs (AMD EPYC), summing to 4.7 min.", "r²SCAN single point, 7 runs: from 13 s (20 atoms, 169 k-points, cell with vacuum) to 1.8 min (60 atoms, 60 k-points, cell with vacuum) on 16 vCPUs (AMD EPYC), summing to 5.1 min.", "r²SCAN single point, 3 runs (5 atoms): from 12 s (2,704 k-points) to 31 s (2,860 k-points) on 4 vCPUs (AMD EPYC), summing to 73 s.", "Together these used 3.3 vCPU-hours.", "These runs were for 5 cuts of its faces together."]}}